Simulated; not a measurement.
{"formula": "Cu2AuGa2", "space_group": "C2/m", "property": "electric field gradients and quadrupole couplings", "method": {"name": "r²SCAN", "program": "dft", "known_error": "These runs use's own PAW data, which differ from the ground state's."}, "notes": ["The gradients are for atoms at rest. Vzz is the tensor's principal value of largest size. A coupling is the size of eQVzz/h, for the isotope's tabulated quadrupole moment Q (Stone, IAEA, INDC(NDS)-0833, 2021). A site's number counts its element's sites in the structure's order.", "Spin–orbit coupling is left out, which can move the gradients at and beside Au. In our tests it moved some heavy elements' by next to nothing, and Bi's in Bi₂Se₃ by over half."], "caution": "Some of these results are doubtful; see the notes after them.", "values": {"sites": {"Cu1": {"Vzz_1e21_V_per_m2": 1.16, "asymmetry": 0.34, "isotope": "63Cu", "quadrupole_coupling_size_MHz": 6.17, "highest_NQR_line_MHz": 3.14}, "Cu2": {"Vzz_1e21_V_per_m2": -2.23, "asymmetry": 0.69, "isotope": "63Cu", "quadrupole_coupling_size_MHz": 11.8, "highest_NQR_line_MHz": 6.37}, "Au": {"Vzz_1e21_V_per_m2": 7.83, "asymmetry": 0.92, "Vzz_axis": "along b", "isotope": "197Au", "quadrupole_coupling_size_MHz": 104, "highest_NQR_line_MHz": 58.6}, "Ga1": {"Vzz_1e21_V_per_m2": 9.97, "asymmetry": 0.25, "isotope": "69Ga", "quadrupole_coupling_size_MHz": 41.2, "highest_NQR_line_MHz": 20.8}, "Ga2": {"Vzz_1e21_V_per_m2": 9.53, "asymmetry": 0.33, "isotope": "69Ga", "quadrupole_coupling_size_MHz": 39.4, "highest_NQR_line_MHz": 20.0}}}, "structure": {"cell": {"a": 11.87, "b": 4.062, "c": 7.362, "beta": 121.84}, "sites": [["Cu", "4i", 0.065, 0, 0.3726], ["Cu", "4i", 0.1176, 0, 0.0788], ["Au", "4i", 0.1973, 0, 0.8059], ["Ga", "4i", 0.3093, 0, 0.4422], ["Ga", "4i", 0.4625, 0, 0.1544]], "relaxed_in": "r²SCAN", "starting_structure": "a calculated one from the Alexandria database"}, "ground_state": {"method": "r²SCAN", "program": "dft", "energy_above_hull_meV_per_atom": 98, "magnetic_order": "none"}, "notes_on_the_results": {"notes": ["By Löwdin's projections in the DFT code, Au's d orbitals hold 9.65 electrons, and dxy + dx²−y² − (dxz + dyz)/2 − dz² is +0.02, with z along the axis of Vzz. These counts move charge from anions to cations, so they compare only between sites with like neighbours, and to about 0.03 electron. A positive imbalance makes Vzz more positive, but uneven p orbitals, which aren't counted, often outweigh it.", "The gradient at Au is less sure than the known error says. Those of linear gold(I) were 11 to 38% too small, and those of square-planar gold(III) up to 1.9 mm/s off, most of all where the measured one is near zero.", "At Cu1, Cu2, Ga1 and Ga2, a coarser mesh of k-points may change the gradient by up to a quarter, or by 0.04 × 10²¹ V/m² where it is small.", "Where the asymmetry is near 1, Vzz's sign and axis say little."]}, "run_times": {"this_property": ["r²SCAN single point with electric field gradients (10 atoms, 2,673 k-points): 52 s on 16 vCPUs (Intel Xeon).", "r²SCAN single point with electric field gradients on a coarser k-mesh as a check (10 atoms, 1,323 k-points): 14 s on 16 vCPUs (Intel Xeon).", "r²SCAN single point (10 atoms, 576 k-points): 13 s on 16 vCPUs (AMD EPYC).", "Together these used 21 vCPU-minutes."]}}